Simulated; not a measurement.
{"formula": "C9H11AlO2S", "space_group": "P-1", "property": "Bader charges", "method": {"name": "r²SCAN+rVV10, with Bader's analysis of the density", "program": "our DFT code", "known_error": "In our tests on over 100 crystals, our DFT code's and VASP's mean charges of an element differed by 0.01 e in the median, and by about 0.3 e at most, in perchlorates, where our DFT code's match a calculation with all the electrons."}, "notes": ["Sites are numbered by element in the order of the structure's list, and are given only where an element's atoms differ by 0.05 e or more.", "A Bader charge is not an oxidation state: in a salt it's usually smaller, and in an alloy it also counts how the atoms share the space.", "Our own script averages the atoms' charges, and gives any maximum of the density on a bond between two like atoms of a non-metal or metalloid to those atoms.", "The remaining notes are on the crystal's structure and ground state.", "In a crystal of molecules, the gap in r²SCAN+rVV10 was typically 35 to 45% narrower than by G₀W₀ in our tests."], "values": {"mean_charges_e": {"Al": 2.46, "H": 0.03, "C": -0.02, "O": -1.38, "S": 0.2}, "charges_of_unlike_sites_e": {"H1": 0.0, "H2": 0.06, "H3": -0.02, "H4": 0.01, "H5": 0.08, "H6": 0.08, "H7": 0.06, "H8": 0.06, "H9": 0.01, "H10": 0.0, "H11": 0.0, "C1": 1.61, "C2": -0.76, "C3": -0.03, "C4": -0.17, "C5": -0.03, "C6": -0.01, "C7": -0.78, "C8": -0.02, "C9": -0.03}, "mean_basin_volumes_Å3": {"Al": 4.5, "H": 7.0, "C": 11.9, "O": 16.5, "S": 24.5}}, "structure": {"cell": {"a": 7.187, "b": 7.716, "c": 9.562, "alpha": 98.09, "beta": 90.55, "gamma": 109.2}, "sites": [["Al", "2i", 0.211, 0.1127, 0.3603], ["H", "2i", 0.005, -0.0153, 0.1212], ["H", "2i", 0.0307, 0.6956, 0.0561], ["H", "2i", 0.0725, 0.2273, 0.1567], ["H", "2i", 0.1222, 0.9113, 0.7551], ["H", "2i", 0.319, 0.8094, 0.9136], ["H", "2i", 0.3937, 0.5679, 0.3574], ["H", "2i", 0.3196, 0.3255, 0.7884], ["H", "2i", 0.3554, 0.2016, 1.009], ["H", "2i", 0.4334, 0.8289, 0.5509], ["H", "2i", 0.4326, 0.6926, 0.6844], ["H", "2i", 0.4743, 0.9326, 0.7288], ["C", "2i", 0.0202, 0.257, 0.5782], ["C", "2i", 0.0239, 0.1012, 0.2059], ["C", "2i", 0.1742, 0.6943, 0.0906], ["C", "2i", 0.1958, 0.6279, 0.2159], ["C", "2i", 0.3362, 0.757, 0.0105], ["C", "2i", 0.3781, 0.6204, 0.2602], ["C", "2i", 0.4943, 0.1721, 0.3481], ["C", "2i", 0.461, 0.3182, 0.8216], ["C", "2i", 0.5185, 0.7504, 0.0542], ["O", "2i", 0.1214, 0.8931, 0.4297], ["O", "2i", 0.1733, 0.2787, 0.5087], ["S", "2i", 0.0159, 0.4586, 0.6874]], "relaxed_in": "r²SCAN+rVV10", "starting_structure": "a measured one from the Crystallography Open Database"}, "ground_state": {"method": "r²SCAN+rVV10", "program": "our DFT code", "energy_above_hull_meV_per_atom": 262, "magnetic_order": "none"}, "notes_on_the_results": {"notes": ["The remaining notes are on the crystal's structure and ground state.", "Its volume ends 7% smaller than in the measured structure from which it began. The calculation leaves out thermal and zero-point expansion."]}, "run_times": {"this_property": ["Our DFT code, r²SCAN+rVV10 single point with Bader charges (48 atoms, 80 k-points): 35 s on 16 vCPUs (Intel Xeon)."]}}